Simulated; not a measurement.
{"formula": "Sb2O5", "space_group": "Pbam", "property": "electric field gradients and quadrupole couplings", "method": {"name": "r²SCAN", "program": "dft", "known_error": "In our tests on 74 crystals, 83 quadrupole couplings of various elements lay typically 10% from the measured ones, and within 25% four times in five, though small ones can be far off."}, "notes": ["The gradients are for atoms at rest. Vzz is the tensor's principal value of largest size. A coupling is the size of eQVzz/h, for the isotope's tabulated quadrupole moment Q (Stone, IAEA, INDC(NDS)-0833, 2021). A site's number counts its element's sites in the structure's order.", "Spin–orbit coupling is left out, which can move the gradients at and beside Sb. In our tests it moved some heavy elements' by next to nothing, and Bi's in Bi₂Se₃ by over half."], "caution": "The crystal's structure or ground state is in some doubt; see the notes after the results.", "values": {"sites": {"Sb": {"Vzz_1e21_V_per_m2": -12.6, "asymmetry": 0.58, "Vzz_axis": "along c (towards a neighbouring O)", "isotope": "121Sb", "quadrupole_coupling_size_MHz": 166, "highest_NQR_line_MHz": 47.0}, "O1": {"Vzz_1e21_V_per_m2": 15.1, "asymmetry": 0.12, "isotope": "17O", "quadrupole_coupling_size_MHz": 9.34, "highest_NQR_line_MHz": 2.79}, "O2": {"Vzz_1e21_V_per_m2": -14.3, "asymmetry": 0.15, "isotope": "17O", "quadrupole_coupling_size_MHz": 8.85, "highest_NQR_line_MHz": 2.64}, "O3": {"Vzz_1e21_V_per_m2": 17.2, "asymmetry": 0.28, "isotope": "17O", "quadrupole_coupling_size_MHz": 10.6, "highest_NQR_line_MHz": 3.14}}}, "structure": {"cell": {"a": 6.24, "b": 7.29, "c": 3.745}, "sites": [["Sb", "4g", 0.226, 0.3838, 0], ["O", "2a", 0, 0, 0], ["O", "4g", 0.107, 0.6432, 0], ["O", "4h", 0.1951, 0.3459, 0.5]], "relaxed_in": "r²SCAN", "starting_structure": "a calculated one from the Alexandria database"}, "ground_state": {"method": "r²SCAN", "program": "dft", "energy_above_hull_meV_per_atom": 65, "magnetic_order": "none"}, "notes_on_the_results": {"notes": ["By Löwdin's projections, Sb's p orbital along the axis of Vzz holds 0.57 electrons, and the two across it 0.57 each on average. These counts move charge from anions to cations, so they compare only between sites with like neighbours, and to about 0.03 electron. In our tests an imbalance of under 0.2 electron followed the gradient poorly.", "The remaining notes are on the crystal's structure and ground state.", "The crystal lies 65 meV per atom above another structure of this formula, a measured one (COD 9011205) in space group C2/c.", "In r²SCAN, a gap as narrow as this crystal's is often half the real one, or less."]}, "run_times": {"this_property": ["r²SCAN single point with electric field gradients (14 atoms, 224 k-points): 15 s on 4 vCPUs (Intel Xeon).", "r²SCAN single point (14 atoms, 224 k-points): 27 s on 4 vCPUs (Intel Xeon).", "Together these used 2.8 vCPU-minutes."]}}